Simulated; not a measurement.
{"formula": "CsZnPO4", "space_group": "Pnma", "property": "dielectric response", "method": {"name": "r²SCAN perturbation theory, at 0 K", "program": "dft", "known_error": "In our tests against measurements, in r²SCAN, electronic permittivities of main-group and closed-shell compounds were typically 4% too high (65 crystals)."}, "notes": ["The indices and the reflectance, at normal incidence, hold well below the gap and above the vibrations, and the polarisability is by Clausius and Mossotti's relation. A single permittivity is a mean over directions, and the single index and the reflectance follow from the mean electronic permittivity. The principal indices are listed lowest first, and the birefringence is their spread.", "Tensors have x along a and y in the plane of a and b, and a Born tensor is that of the atom at its site's listed position, with a row for each direction of the field. An element's sites are numbered in the structure's order.", "The listed frequencies are harmonic, at Γ and transverse, with each degenerate set given once, and a negative one is imaginary. Stability away from Γ wasn't calculated.", "The remaining notes are on the crystal's structure and ground state.", "The gap in r²SCAN is typically 20 to 30% too narrow, by our tests."], "caution": "The crystal's structure or ground state is in some doubt; see the notes after the results.", "values": {"static_permittivity": null, "electronic_permittivity": 2.59, "ionic_permittivity": null, "refractive_index": 1.61, "principal_refractive_indices": [1.602, 1.61, 1.613], "birefringence": 0.011, "reflectance_below_the_gap": 0.054, "electronic_polarisability_Å3_per_formula_unit": 9.76, "static_permittivity_tensor": null, "electronic_permittivity_tensor": [[2.57, 0, 0], [0, 2.59, 0], [0, 0, 2.6]], "born_charges_e": [{"site": "Cs", "mean": 1.34, "tensor": [[1.33, 0, 0.03], [0, 1.33, 0], [0.02, 0, 1.35]]}, {"site": "Zn", "mean": 2.16, "tensor": [[2.08, 0, 0.16], [0, 2.2, 0], [-0.07, 0, 2.2]]}, {"site": "P", "mean": 3.46, "tensor": [[3.39, 0, 0.32], [0, 3.49, 0], [-0.02, 0, 3.51]]}, {"site": "O1", "mean": -1.69, "tensor": [[-2.79, 0, 0], [0, -1.16, 0], [0.02, 0, -1.13]]}, {"site": "O2", "mean": -1.78, "tensor": [[-1.34, 0, -0.79], [0, -1.23, 0], [-0.6, 0, -2.77]]}, {"site": "O3", "mean": -1.74, "tensor": [[-1.33, -0.12, -0.06], [-0.17, -2.32, -0.59], [-0.11, -0.6, -1.58]]}], "infrared_active_frequencies_cm-1": [-78, -33, 52, 56, 66, 69, 79, 89, 105, 108, 181, 228, 235, 268, 299, 301, 377, 393, 434, 536, 553, 566, 614, 614, 1004, 1006, 1014, 1068, 1087, 1156, 1156], "permittivity_that_each_adds": null, "other_optical_frequencies_cm-1": [-79, -57, 19, 31, 44, 49, 52, 56, 56, 61, 62, 70, 75, 77, 98, 98, 100, 115, 119, 145, 158, 209, 228, 244, 269, 269, 272, 276, 279, 385, 388, 433, 449, 450, 534, 535, 537, 552, 553, 630, 644, 1005, 1006, 1006, 1007, 1010, 1073, 1094, 1102, 1166], "highest_polar_longitudinal_frequency_cm-1": 1185}, "structure": {"cell": {"a": 8.806, "b": 5.523, "c": 9.723}, "sites": [["Cs", "4c", 0.0046, 0.25, 0.2084], ["Zn", "4c", 0.3231, 0.25, 0.9175], ["P", "4c", 0.2129, 0.25, 0.5775], ["O", "4c", 0.0398, 0.25, 0.5782], ["O", "4c", 0.2764, 0.25, 0.7238], ["O", "8d", 0.2257, 0.5245, 1.0015]], "relaxed_in": "r²SCAN", "starting_structure": "a calculated one from the Materials Project"}, "ground_state": {"method": "r²SCAN", "program": "dft", "energy_above_hull_meV_per_atom": 15, "magnetic_order": "none"}, "notes_on_the_results": {"notes": ["The static permittivity is too unsure to count as a result. A vibration at Γ is imaginary, at 79i cm⁻¹, so in r²SCAN the crystal would distort, unless zero-point motion or heat holds it. The ions' response holds only at a minimum. Moving the atoms along the vibration at 79i cm⁻¹ would lower the space group to P2_1/c. From the electrons and the real vibrations alone, the static permittivity would be 6.77 along a, 11.5 along b and 6.40 along c, with a mean of 8.22. That leaves out a polar vibration that came out imaginary or at zero, so a real crystal's value may be far higher for a field along that vibration's dipole.", "The lowest optical vibration's kinetic energy is 98% O, and the highest one's 64% O and 35% P.", "By site, the lowest vibration's kinetic energy is 54% O3 and 44% O2.", "The structure's symmetry forbids piezoelectricity.", "The remaining notes are on the crystal's structure and ground state.", "The crystal lies 15 meV per atom above another structure of this formula, one from the Materials Project in space group P2_1/c."]}, "run_times": {"this_property": ["r²SCAN DFPT Γ-point phonons, permittivity and Born charges with their ground state (28 atoms, 24 k-points, further k-points of its own for the field's response): 93 s on 16 vCPUs (Intel Xeon)."]}}